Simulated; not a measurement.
{"formula": "La3AsO3", "space_group": "R-3", "property": "relaxed structure and formation energy", "method": {"name": "r²SCAN", "program": "dft", "known_error": "On oxides and halides in our tests, it missed measured formation enthalpies by 0.07 eV per atom and volumes by 1% on average. Its competing phases and elements may have used any of our builds. Put on one zero, their energies agreed within 0.13 meV per atom in nine of ten, but about one magnetic run in fifty ended in another state."}, "notes": ["A learned potential took the relaxation's first steps, and DFT finished it. No distortion of lower symmetry was looked for, except any that an order of spins or orbitals brings, so the crystal may be unstable against one.", "The hull is built from a list of measured and predicted phases of these elements, in the same method. Most of those were relaxed by a learned potential and then loosely by DFT, which in a few left the potential's cell as it was.", "The formation energy is relative to double hcp La, black As (not its usual form) and O₂ molecules."], "values": {"formation_energy_eV_per_atom": -3.072, "energy_above_hull_meV_per_atom": 83, "cohesive_energy_eV_per_atom": 6.38, "band_gap_eV": 0.8, "gap_is_direct": false, "least_direct_gap_eV": 1.02, "density_g_per_cm3": 5.71, "volume_Å3_per_atom": 22.41, "magnetic_order": "none", "dimensions_of_bonding": 3, "is_polar": false, "nearest_neighbours_Å": {"La–O": 2.39, "La–As": 3.1}, "neighbours": {"La": "4 O (1 at 2.39, 2 at 2.43 and 1 at 2.50 Å) and 2 As at 3.10 and 3.12 Å [distorted LaO₄As₂ trigonal prism]", "As": "6 La (3 at 3.10 and 3 at 3.12 Å)", "O": "4 La (1 at 2.39, 2 at 2.43 and 1 at 2.50 Å)"}, "shortest_distances_of_other_pairs_Å": {"La–La": 3.81}, "lowest_mixture_of_other_formulas": [{"formula": "La2O3", "space_group": "P-3m1", "share_of_atoms": 0.714, "formation_energy_eV_per_atom": -3.683, "structure_is_from": "the Materials Project"}, {"formula": "LaAs", "space_group": "Fm-3m", "share_of_atoms": 0.286, "formation_energy_eV_per_atom": -1.838, "structure_is_from": "the Materials Project"}], "energy_above_that_mixture_meV_per_atom": 83}, "structure": {"cell": {"a": 7.06, "c": 21.808}, "sites": [["La", "18f", 0.0031, 0.3577, 0.4031], ["As", "6c", 0, 0, 0.1665], ["O", "18f", 0.0089, 0.3212, 0.6251]], "relaxed_in": "r²SCAN", "before_relaxation": {"source": "a calculated one from the Alexandria database", "space_group": "R-3", "cell": {"a": 7.068, "c": 21.841}, "sites": [["La", "18f", 0.0029, 0.3577, 0.4031], ["As", "6c", 0, 0, 0.1665], ["O", "18f", 0.0088, 0.3215, 0.6249]]}}, "notes_on_the_results": {"notes": ["Through its 2 As and 4 O, La shares edges with 8 La, and corners with 6 La (La–O/As–La 105 to 175°).", "Another structure of this formula, one built by analogy with a form of La₃SbO₃, in space group C2/m, lies 57 meV per atom below the crystal. That structure has a formation energy of −3.130 eV per atom and 21.1 Å³ per atom, and is listed with 14 atoms in its primitive cell. On its own mesh of k-points, that structure's gap is 1.4 eV in r²SCAN.", "No moments survive from a start with parallel spins.", "The band gap is indirect, from a point near k = (0.64, −0.34, 0.67) to Γ. The least direct gap lies at Γ. Here k is in the reciprocal axes of the conventional cell.", "At its size, the gap in r²SCAN is typically 20 to 40% too narrow, by our tests, and can be under half the real one."]}, "run_times": {"relaxation_and_ground_state": ["The learned potential PET-MAD, first guess at the structure, which DFT may not use (14 atoms): 16 s on 4 vCPUs (AMD EPYC).", "r²SCAN single point, 2 runs (14 atoms): 16 s (50 k-points, spin-polarised) and 23 s (162 k-points) on 4 vCPUs (AMD EPYC).", "r²SCAN single point (14 atoms, 200 k-points): 9 s on 16 vCPUs (AMD EPYC).", "r²SCAN relaxation (14 atoms, 81 k-points, 5 steps): 9 s on 16 vCPUs (AMD EPYC).", "r²SCAN single point with band energies (14 atoms, 81 k-points, bands at 89 k-points): 15 s on 16 vCPUs (AMD EPYC).", "r²SCAN single point with band energies (14 atoms, 81 k-points, bands at 22 k-points): 21 s on 4 vCPUs (AMD EPYC).", "Together these used 14 vCPU-minutes."]}}